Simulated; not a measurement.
{"material": "Pd₈Al₂₁", "family": "compounds of solder joints and wire bonds", "design": {"compound": "Pd8Al21", "pad": "Pd", "solder": "Al"}, "formula": "Pd8Al21", "started_from": "a structure of the plain compound from a list of calculated crystals, which a learned potential may have relaxed", "space_group_of_that_start": "I4_1/a", "method": "r²SCAN, at 0 K, with the cell and atoms relaxed and without spin–orbit coupling. Most runs of bands are", "check_against_measurements": {"summary": "For plain compounds the change of volume passed its check against diffraction, where differences between two missed by 1.6 percentage points (root mean square, 106 crystals), or 2.1 for those of Fe and Co (19). Differences in the heat missed calorimetry's by 11 kJ for each mole of atoms on 44 crystals, and by 9 on 8 of Fe and Co. Young's modulus was compared with measurements on 15, one of them calculated in another structure, while Fe₃Al, tried later, gave no value. The energy above rivals is unchecked.", "properties": {"change of volume": {"bar": "met", "least_change_taken_as_resolved": "2.2 percentage points"}, "heat of reaction": {"bar": "missed, with an error in a change of 11 kJ for each mole of atoms, against a bar of 8 and 27 for predicting no change", "least_change_taken_as_resolved": "11.1 kJ/mol of atoms"}, "Young's modulus": {"bar": "missed, with an error in a ratio of a factor of 1.33, against a bar of 1.22 and 1.58 for predicting no change", "least_change_taken_as_resolved": "34%"}}}, "warnings": "The compound is in the lowest of the ordered structures that were tried, which isn't always the one that is known, and it may form only when hot or under pressure. Most measured compounds of Cu, Ni, Fe and Co give out more heat than is calculated, so a positive heat needn't mean that one doesn't form. The rivals are the elements and a list of binary compounds, calculated in the same way, with no solid solutions or ternary compounds. Phonons aren't tested.", "volume_change_on_forming_from_the_solid_elements_percent": -0.81, "heat_of_formation_kJ_per_mole_of_atoms": -54.08, "energy_above_its_rivals_kJ_per_mole_of_atoms": -0.19, "rivals_lowest_mixture_by_shares_of_the_atoms": {"Al": 0.31, "Pd2Al3": 0.69}, "largest_move_of_an_atom_on_relaxing_angstrom": 0.07, "largest_strain_of_the_cells_shape_percent": 0.1, "passes_the_test_of_stability": true, "test_of_stability": "On relaxing, no atom moves by over 0.6 Å and the cell's shape strains by at most 12%. The crystal also lies at most 5 kJ for each mole of atoms above its rivals, or, if the compound without additives already lies above its own rivals, at most 5 kJ more than that.", "volume_cubic_angstrom_per_atom": 15.513, "density_g_per_cm3": 5.234, "structure_before_relaxing": {"cell_angstrom": [[-6.5361, 6.5361, 5.37], [6.5361, -6.5361, 5.37], [6.5361, 6.5361, -5.37]], "symbols": ["Al", "Al", "Al", "Al", "Al", "Al", "Al", "Al", "Al", "Al", "Al", "Al", "Al", "Al", "Al", "Al", "Al", "Al", "Al", "Al", "Al", "Al", "Al", "Al", "Al", "Al", "Al", "Al", "Al", "Al", "Al", "Al", "Al", "Al", "Al", "Al", "Al", "Al", "Al", "Al", "Al", "Al", "Pd", "Pd", "Pd", "Pd", "Pd", "Pd", "Pd", "Pd", "Pd", "Pd", "Pd", "Pd", "Pd", "Pd", "Pd", "Pd"], "fractional_positions": [[-0.0, 0.0, 0.0], [0.75, 0.25, 0.5], [0.54701, 0.68951, 0.03291], [0.2641, 0.79701, 0.35749], [0.43951, 0.90661, 0.64251], [0.65661, 0.5141, 0.96709], [0.20299, 0.56049, 0.46709], [0.4859, 0.45299, 0.14251], [0.31049, 0.34339, 0.85749], [0.09339, 0.7359, 0.53291], [0.80154, 0.63585, 0.33634], [0.2152, 0.05154, 0.66569], [0.38585, 0.54951, 0.33431], [0.29951, 0.4652, 0.66366], [0.94846, 0.61415, 0.16366], [0.5348, 0.19846, 0.83431], [0.36415, 0.70049, 0.16569], [0.45049, 0.7848, 0.83634], [0.7576, 0.76379, 0.56969], [0.9379, 0.0076, 0.49381], [0.51379, 0.44409, 0.50619], [0.19409, 0.1879, 0.43031], [0.9924, 0.48621, 0.93031], [0.8121, 0.2424, 0.00619], [0.23621, 0.80591, 0.99381], [0.55591, 0.0621, 0.06969], [0.764, 0.99147, 0.79114], [0.72286, 0.014, 0.27253], [0.74147, 0.45033, 0.72747], [0.20033, 0.97286, 0.20886], [0.986, 0.25853, 0.70886], [0.02714, 0.236, 0.22747], [0.00853, 0.79967, 0.77253], [0.54967, 0.27714, 0.29114], [0.6814, 0.70046, 0.83043], [0.60097, 0.9314, 0.48094], [0.45046, 0.12004, 0.51906], [0.87004, 0.85097, 0.16957], [0.0686, 0.54954, 0.66957], [0.14903, 0.3186, 0.01906], [0.29954, 0.12996, 0.98094], [0.87996, 0.39903, 0.33043], [0.80887, 0.53315, 0.53394], [0.02493, 0.05887, 0.77571], [0.28315, 0.24922, 0.22429], [0.99922, 0.27493, 0.46606], [0.94113, 0.71685, 0.96606], [0.72507, 0.19113, 0.72429], [0.46685, 0.00078, 0.27571], [0.75078, 0.97507, 0.03394], [0.10525, 0.49286, 0.18812], [0.66713, 0.35525, 0.11239], [0.24286, 0.55474, 0.88761], [0.30474, 0.91713, 0.81188], [0.64475, 0.75714, 0.31188], [0.08287, 0.89475, 0.38761], [0.50715, 0.69526, 0.61239], [0.44526, 0.33287, 0.68812]]}, "structure_after_relaxing": {"cell_angstrom": [[-6.4894, 6.4894, 5.3412], [6.4894, -6.4894, 5.3412], [6.4894, 6.4894, -5.3412]], "symbols": ["Al", "Al", "Al", "Al", "Al", "Al", "Al", "Al", "Al", "Al", "Al", "Al", "Al", "Al", "Al", "Al", "Al", "Al", "Al", "Al", "Al", "Al", "Al", "Al", "Al", "Al", "Al", "Al", "Al", "Al", "Al", "Al", "Al", "Al", "Al", "Al", "Al", "Al", "Al", "Al", "Al", "Al", "Pd", "Pd", "Pd", "Pd", "Pd", "Pd", "Pd", "Pd", "Pd", "Pd", "Pd", "Pd", "Pd", "Pd", "Pd", "Pd"], "fractional_positions": [[0.0, -0.0, -0.0], [0.75, 0.25, 0.5], [0.54589, 0.68923, 0.03534], [0.26055, 0.79589, 0.35666], [0.43923, 0.90389, 0.64334], [0.65389, 0.51055, 0.96466], [0.20411, 0.56077, 0.46466], [0.48945, 0.45411, 0.14334], [0.31077, 0.34611, 0.85666], [0.09611, 0.73945, 0.53534], [0.80388, 0.63819, 0.33866], [0.21523, 0.05388, 0.6657], [0.38819, 0.54953, 0.3343], [0.29953, 0.46523, 0.66134], [0.94612, 0.61181, 0.16134], [0.53477, 0.19612, 0.8343], [0.36181, 0.70047, 0.1657], [0.45047, 0.78477, 0.83866], [0.75785, 0.76537, 0.57155], [0.9363, 0.00785, 0.49248], [0.51537, 0.44382, 0.50752], [0.19382, 0.1863, 0.42845], [0.99215, 0.48463, 0.92845], [0.8137, 0.24215, 0.00752], [0.23463, 0.80618, 0.99248], [0.55618, 0.0637, 0.07155], [0.76206, 0.98861, 0.79095], [0.72112, 0.01206, 0.27346], [0.73861, 0.44766, 0.72654], [0.19766, 0.97112, 0.20905], [0.98794, 0.26139, 0.70905], [0.02888, 0.23794, 0.22654], [0.01139, 0.80234, 0.77346], [0.55234, 0.27888, 0.29095], [0.67869, 0.70118, 0.83533], [0.59336, 0.92869, 0.4775], [0.45118, 0.11585, 0.5225], [0.86585, 0.84336, 0.16467], [0.07131, 0.54882, 0.66467], [0.15664, 0.32131, 0.0225], [0.29882, 0.13415, 0.9775], [0.88415, 0.40664, 0.33533], [0.81262, 0.5363, 0.53743], [0.02519, 0.06262, 0.77632], [0.2863, 0.24887, 0.22368], [0.99887, 0.27519, 0.46257], [0.93738, 0.7137, 0.96257], [0.72481, 0.18738, 0.72368], [0.4637, 0.00113, 0.27632], [0.75113, 0.97481, 0.03743], [0.10609, 0.49256, 0.18674], [0.66935, 0.35609, 0.11353], [0.24256, 0.55581, 0.88647], [0.30581, 0.91935, 0.81326], [0.64391, 0.75744, 0.31326], [0.08065, 0.89391, 0.38647], [0.50744, 0.69419, 0.61353], [0.44419, 0.33065, 0.68674]]}, "hill_moduli_GPa": {"young": 153.5, "bulk": 125.1, "shear": 59.2}, "elastic_constants_in_the_relaxed_structures_axes_GPa": [[213.8, 92.7, 82.2, -0.0, 0.0, -3.6], [92.7, 213.8, 82.2, 0.0, 0.0, 3.6], [82.2, 82.2, 187.9, -0.0, 0.0, -0.0], [-0.0, 0.0, -0.0, 62.6, -0.0, 0.0], [0.0, 0.0, 0.0, -0.0, 62.6, 0.0], [-3.6, 3.6, -0.0, 0.0, 0.0, 52.6]], "elasticity": "Voigt order xx, yy, zz, yz, xz, xy, with engineering shears, from stresses under strains of about 1% with the atoms relaxed. The moduli are Hill's means for random grains.", "unchecked_band_gap_on_the_k_mesh_eV_negative_for_an_overlap": {"r²SCAN": -0.29, "HSE06 (r²SCAN's plus their difference on a coarser mesh)": -0.36}, "run_times": ["r²SCAN relaxation of the cell (58 atoms): 198 s on 16 vCPUs (Intel Xeon).", "r²SCAN relaxation of the cell (58 atoms): 295 s on 60 vCPUs (AMD EPYC).", "r²SCAN relaxation in a strained cell, 6 runs (58 atoms): 261 to 608 s each on 60 vCPUs (AMD EPYC, Intel Xeon).", "r²SCAN bands in the DFT code (58 atoms): 81 s on 60 vCPUs (AMD EPYC).", "r²SCAN bands in the DFT code (58 atoms): 19 s on 16 vCPUs (AMD EPYC).", "HSE06 bands in the DFT code (58 atoms): 618 s on 60 vCPUs (AMD EPYC)."]}